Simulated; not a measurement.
{"series": "The resistivity of foreign atoms on the Y site of Al3Y", "what_changes": "the foreign element", "about": "These values are gathered from the members' own records, and the series may have further members that aren't given here. A pair of members is compared in the methods that have both. The methods disagree on it if two put it in opposite orders, each by more than any stated margin, and it's otherwise too close to tell if one is within that margin. Signs are counted likewise. A percentage is null where the mean size is within the margin. Agreement between methods doesn't show that they're right.", "quantities": [{"quantity": "the added resistivity in the dilute limit, in µΩ·cm per at.%, as a mean over directions", "methods_and_checks": ["The cold residual resistivity of a lone relaxed defect, by plane-wave PAW DFT, with no spin–orbit coupling. This method passed its lab check on elemental metals. The main method differed from the measured residual resistivities of 67 solutes and vacancies, in 12 elemental metals, by 30% on average, where our limit for passing is 35%. The 6 vacancies were off by a factor of 1.6 on average (5 too high), and the 12 solutes in cobalt by a factor of 1.6 on average (11 too low). The worst was a magnetic solute, too low by a factor of 4.9 in r²SCAN, but within a quarter in three other functionals. The main method differed from 6 less certain values, among them Ru's only two, by a factor of 2.3 on average. We found no measurement for Rh, Ir or a compound."], "members": [{"member": "C beside a vacancy on the Y site", "note": "In r²SCAN it lies 0.6 eV above two separate defects, C between the sites and a vacancy on the Y site, so it's probably only metastable against parting into those. Another form lies within 0.04 eV, and may be the real one.", "r²SCAN": 51.0, "PBEsol": 51.8, "RPBE": 50.5, "LAK": 49.6}, {"member": "N bound to a vacancy on the Y site", "note": "In r²SCAN it's only metastable, since the same atoms are 0.25 eV lower as a pair: N in a hole 3.6 Å from a vacancy on the Y site.", "r²SCAN": 58.3, "PBEsol": 58.4, "RPBE": 58.0, "LAK": 56.6}, {"member": "O bound to a vacancy on the Y site", "r²SCAN": 61.3, "PBEsol": 61.8, "RPBE": 61.5, "LAK": 59.9}, {"member": "Cl bound to a vacancy on the Y site", "r²SCAN": 54.3, "PBEsol": 54.2, "RPBE": 55.2, "LAK": 53.2}], "agreement": {"margin": 0.1, "all methods": {"on_each_member's_sign": {"agree": 4, "disagree": 0}, "on_each_pair's_order": {"agree": 6, "disagree": 0}}, "PBEsol against r²SCAN": {"on_each_member's_sign": {"agree": 4, "disagree": 0}, "on_each_pair's_order": {"agree": 6, "disagree": 0}, "mean_difference": 0.325, "mean_absolute_difference_as_percent_of_the_mean_size": 0.7, "mean_absolute_difference_in_changes_between_members_as_percent_of_their_mean_size": 8.9}, "RPBE against r²SCAN": {"on_each_member's_sign": {"agree": 4, "disagree": 0}, "on_each_pair's_order": {"agree": 6, "disagree": 0}, "mean_difference": 0.075, "mean_absolute_difference_as_percent_of_the_mean_size": 0.8, "mean_absolute_difference_in_changes_between_members_as_percent_of_their_mean_size": 13.5}, "LAK against r²SCAN": {"on_each_member's_sign": {"agree": 4, "disagree": 0}, "on_each_pair's_order": {"agree": 6, "disagree": 0}, "mean_difference": -1.4, "mean_absolute_difference_as_percent_of_the_mean_size": 2.5, "mean_absolute_difference_in_changes_between_members_as_percent_of_their_mean_size": 5.2}}}]}